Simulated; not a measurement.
{"formula": "Ag3MnCr2Se6", "space_group": "C2/m", "property": "magnetic moments under pressure", "method": {"name": "r²SCAN, from cells of slightly less and more volume with the shape and atoms relaxed, at 0 K", "program": "dft", "known_error": "In our tests of r²SCAN on three strongly magnetic metals, the net moment's fall with pressure was within 12% of the measured one in two of them, but three times too small in YFe₂, and in 29 crystals whose d ln m/d ln V was 1 or more, another meta-GGA found no magnetic order in half, and typically differed by a factor of two in the rest."}, "notes": ["The remaining notes are on the crystal's structure and ground state.", "Without a U, r²SCAN can turn an insulating sulfide or selenide with moments into a metal, as r²SCAN did GaV₄S₈ in our tests, though most such metals had no gap in HSE06 either.", "r²SCAN can give a metal moments that are too large, or that the real one lacks, and can choose the wrong order."], "structure": {"cell": {"a": 6.491, "b": 11.236, "c": 6.931, "beta": 108.56}, "sites": [["Ag", "2a", 0, 0, 0], ["Ag", "4g", 0, 0.3309, 0], ["Mn", "2d", 0, 0.5, 0.5], ["Cr", "4h", 0, 0.1663, 0.5], ["Se", "4i", 0.2328, 0, 0.7199], ["Se", "8j", 0.242, 0.3305, 0.7142]], "relaxed_in": "r²SCAN", "starting_structure": "a calculated one from the Alexandria database"}, "values": {"log_moment_slope_with_log_volume": 0.44, "hydrostatic_bulk_modulus_GPa": 74.0}, "ground_state": {"method": "r²SCAN", "program": "dft", "energy_above_hull_meV_per_atom": 45, "magnetic_order": "ferromagnetic"}, "notes_on_the_results": {"notes": ["With 2% less and more volume (steps of 0.02 in ln V), and the shape and atoms relaxed, in the same magnetic order, the pressure changes by +1.56 and −1.41 GPa, which is a bulk modulus of 74.0 GPa. Each 1% of volume changes a by 0.33%, b by 0.31% and c by 0.37%, and the angles too.", "The integral of the spin density's size, which is 1.02 μB per atom, changes by −0.86% when squeezed and by +0.88% when stretched, so d ln m/d ln V is 0.44. The net moment changes by +0.001 and −0.001 μB per formula unit."]}, "run_times": {"this_property": ["r²SCAN relaxation in a fixed cell, 7 runs (12 atoms, 448 k-points, spin-polarised): from 37 s (2 steps) to 75 s (5 steps) on 16 vCPUs, summing to 7.0 min."]}}